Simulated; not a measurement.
{"formula": "Sr3Zn3Ga", "space_group": "C2/m", "property": "plasma frequency and Fermi velocity", "method": {"name": "r²SCAN", "program": "The DFT code and BoltzTraP2 26.3.1", "known_error": "In our tests on 28 metals, its plasma frequencies missed the measured ones by 13% in the median and were mostly too high, most of all in the magnets Fe and FeSn, at 1.7 and 2.6 times the measured."}, "notes": ["BoltzTraP2 interpolated the bands from 2881 irreducible k-points. The sums over the Fermi surface are at 300 K, without spin–orbit coupling. The plasma frequency is Drude's, unscreened. All electrons are taken to have one mean free path λ, which isn't calculated. Correlations that make electrons heavier are left out."], "structure": {"cell": {"a": 11.278, "b": 4.666, "c": 15.849, "beta": 110.73}, "sites": [["Sr", "4i", 0.0525, 0, 0.3949], ["Sr", "4i", 0.1034, 0, 0.9211], ["Sr", "4i", 0.2679, 0, 0.236], ["Zn", "4i", 0.365, 0, 0.4569], ["Zn", "4i", 0.4067, 0, 0.9209], ["Zn", "4i", 0.4292, 0, 0.7634], ["Ga", "4i", 0.246, 0, 0.6082]], "relaxed_in": "r²SCAN", "starting_structure": "a calculated one from the Alexandria database"}, "values": {"plasma_frequency_eV": 2.96, "rms_fermi_velocity_1e5_m_per_s": 3.8, "resistivity_times_mean_free_path_1e-16_ohm_m2": 23.5, "lowest_plasma_frequency_eV": 1.74, "highest_plasma_frequency_eV": 3.68, "resistivity_times_mean_free_path_along_best_axis_1e-16_ohm_m2": 15.0, "resistivity_times_mean_free_path_along_worst_axis_1e-16_ohm_m2": 59.5}, "ground_state": {"method": "r²SCAN", "program": "dft", "energy_above_hull_meV_per_atom": 19, "magnetic_order": "none"}, "notes_on_the_results": {"notes": ["The plasma frequency is 3.68 eV along b, 3.13 at 9° from the normal to the ab plane and 1.74 at 9° from a, with a root mean square of 2.96. On their own k-mesh, these sums have 0.65 states per eV and atom at the Fermi level.", "The resistivity times λ is 15.0 × 10⁻¹⁶ Ω m² along b, 22.5 at 10° from the normal to the ab plane and 59.5 at 10° from a, with a harmonic mean of 23.5."]}, "run_times": {"this_property": ["r²SCAN single point with band energies, 10 runs (14 atoms, 144 k-points): from 17 s (bands at 64 k-points) to 94 s (bands at 1,441 k-points) on 16 vCPUs (AMD EPYC), summing to 8.9 min.", "BoltzTraP2, band interpolation and Boltzmann transport, 5 runs (14 atoms, 8 bands): from 2 s (64 irreducible k-points) to 44 s (2,881 irreducible k-points) on 4 vCPUs (AMD EPYC), summing to 62 s.", "Together these used 2.4 vCPU-hours."]}}